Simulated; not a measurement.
{"material": "I4/mcm V₅Si₃(100) on I4/mmm ZrAl₃(001)", "family": "joints between two conductors", "design": {"substrate": "ZrAl3", "film": "V5Si3", "fit": 1}, "method": "One abrupt interface between two stoichiometric slabs in vacuum, at 0 K, with the film strained to the substrate. Indices are on the axes of each space group's standard setting. Each crystal was relaxed beforehand in r²SCAN+rVV10 in VASP. The learned potential PET-MAD ranked its faces and endings, and with D3 chose the arrangement, and but for magnetic metals and some other magnets set the film's thinning and inner displacements and each slab's far face, which DFT holds as they are. r²SCAN+rVV10 in our DFT code (PAW, 480 eV, dipole correction) relaxed up to 6 Å on each side of the interface, and the same atoms of each slab alone, for up to three pairs of endings. The values are those of the pair with the highest work of separation less the cost of its two cuts, which is the potential's less what the bare slabs gain in DFT.", "check_against_measurements": {"summary": "The works were compared with published values for 30 pairs. The 6 pairs of solid elements, whose values rest on estimated surface energies, were 0.27 J/m² off (root mean square), but the 24 of a metal on a carbide, nitride or boride, mostly measured as liquid drops and then raised by 28% (the median by which the solid metals' calculated surface energies exceed their liquids' measured surface tensions), were 1.3 J/m² too high on average, and their differences hardly beat predicting none (1.15 against 1.26 J/m²). The work functions of 41 faces, nearly all of elements, were 0.31 eV off, and 0.11 eV too low on average. Works between other compounds, and the distance, are unchecked. About a fifth of the library was added after this comparison: most of its magnets, ordered alloys and semimetals, every crystal of over 24 atoms, and those with Pr, Nd or a noble gas.", "properties": {"work of separation": {"bar": "missed, with an error in a change of 1.18 J/m², against a bar of 0.45 and 1.44 for predicting no change", "least_change_taken_as_resolved": "1.45 J/m²"}, "contact potential": {"bar": "missed, with an error in a change of 0.41 eV, against a bar of 0.30 and 0.82 for predicting no change", "least_change_taken_as_resolved": "0.45 eV"}}}, "warnings": ["Nothing tests how far the two crystals would react in time, or whether this interface could be grown. Other faces, endings or oxygen contents can give very different values."], "caution": "Some of these results are doubtful; see the notes after them.", "substrate": {"formula": "ZrAl3", "space_group": "I4/mmm", "lattice_lengths_A": [3.994, 3.994, 17.179], "face": "(001)", "cells_in_the_ending": 1, "outer_planes_before_relaxing": "Al₂, ZrAl at 2.2 Å", "on_the_relaxed_bare_face": "each element's outermost atom lies at a depth of 0.0 Å for Al and 2.2 Å for Zr", "bare_work_function_eV": 4.24}, "film": {"formula": "V5Si3", "space_group": "I4/mcm", "lattice_lengths_A": [9.34, 9.34, 4.69], "face": "(100)", "cells_in_the_ending": 1, "outer_planes_before_relaxing": "V₂, V₂ at 0.5 Å, Si₂ at 1.0 Å, V₂ at 1.9 Å", "on_the_relaxed_bare_face": "each element's outermost atom lies at a depth of 0.0 Å for V and 0.8 Å for Si", "note": "The lattice lengths are the unstrained crystal's, and the bare levels the strained film's.", "bare_work_function_eV": 3.87}, "fit": "2 cells of V₅Si₃(100) on 5 of ZrAl₃(001), with [001] along [2-10], in 79.8 Å² and 176 atoms; the film is strained by −4.4% and −4.8% in the plane and +2.6% along its normal", "values": {"work_of_separation_J_per_m2": 3.48, "shortest_distance_across_A": 2.51, "contact_potential_eV": -0.37}, "standard_errors": {"work_of_separation_J_per_m2": 0.03, "contact_potential_eV": 0.01}, "definitions": {"work_of_separation_J_per_m2": "The energy to part the interface into two relaxed slabs, with the film still strained.", "shortest_distance_across_A": "The shortest distance between an atom of the substrate and one of the film.", "contact_potential_eV": "The film's work function less the substrate's, on the bare faces that join.", "standard_errors": "Rough allowances for tied endings, a field in a slab, charge in r²SCAN's bands or a semimetal's gap on the k-mesh. They aren't statistical, and leave out the method's own error."}, "search": ["the learned potential PET-MAD, with D3's dispersion, relaxed 48 placings of 6 pairs of endings, and has a work of separation of 3.91 J/m² for this one", "ZrAl₃ ends, before relaxing and in one cell of its face, in Al₂, ZrAl at 2.2 Å", "V₅Si₃ ends, before relaxing and in one cell of its face, in V₂, V₂ at 0.5 Å, Si₂ at 1.0 Å, V₂ at 1.9 Å"], "other_endings": ["in the same DFT with ZrAl₃ ending in ZrAl, Al₂ at 2.2 Å, which ranks 0.08 J/m² behind: contact potential −0.38 eV and work of separation 3.41 J/m², with a bare work function of 4.26 eV for ZrAl₃ and V–Al nearest across (its joined cell's furthest atom, of Al, moved 0.85 Å)", "in the same DFT with V₅Si₃ ending in V₂, Si₂ at 1.0 Å, V₂ at 1.9 Å, V₂Si₂ at 2.6 Å, which ranks 0.63 J/m² behind: contact potential −0.65 eV and work of separation 2.71 J/m², with a bare work function of 3.59 eV for V₅Si₃ and V–Al nearest across (its joined cell's furthest atom, of Al, moved 2.24 Å; less sure, for a rearranged joined cell)", "another pair of endings ties with the first, in this ranking or in the potential's alone, so its values could have come first"], "bonding": "shortest distance across 2.51 Å (V–Al, the film's atom first); contacts within 1.17 times their covalent radii and 0.7 Å of both atoms' shortest: V–Al 36.4 per nm² at 2.51–3.14 Å", "structure": {"cell_A": [[3.994, 7.988, 0.0], [-7.988, 3.994, 0.0], [0.0, 0.0, 44.8]], "symbols": "Al Zr Al Al Zr Al Al Al Al Zr Al Al Zr Al Al Al Al Zr Al Al Zr Al Al Al Al Zr Al Al Zr Al Al Al Al Zr Al Al Zr Al Al Al Al Zr Al Al Zr Al Al Al Al Zr Al Al Zr Al Al Al Al Zr Al Al Zr Al Al Al Al Zr Al Al Zr Al Al Al Al Zr Al Al Zr Al Al Al Si Si V V V V Si Si V V Si Si V V V V Si Si V V V V Si Si V V Si Si V V V V Si Si V V V V Si Si V V Si Si V V V V Si Si V V V V Si Si V V Si Si V V V V Si Si V V V V Si Si V V Si Si V V V V Si Si V V V V Si Si V V Si Si V V V V", "substrate_atoms": 80, "positions_from_the_learned_potential_A": [[-2.0, 5.99, 7.27], [-0.0, 7.99, 7.45], [-2.0, 7.99, 9.4], [0.0, 5.99, 9.4], [0.0, 7.99, 11.42], [-1.99, 5.99, 11.59], [-2.0, 7.99, 13.68], [-0.0, 5.99, 13.68], [-3.99, 3.99, 15.82], [-2.0, 5.99, 15.93], [-0.01, 5.98, 17.96], [-2.0, 7.97, 17.96], [-2.0, 6.01, 20.07], [-0.01, 8.0, 20.01], [0.18, 6.35, 22.25], [-1.94, 8.09, 22.33], [-2.0, 9.99, 7.27], [-4.0, 3.99, 7.45], [-5.99, 3.99, 9.4], [0.0, 9.98, 9.4], [-3.99, 3.99, 11.42], [-1.99, 9.98, 11.59], [-5.99, 3.99, 13.68], [-0.0, 9.98, 13.68], [-3.99, 7.99, 15.82], [-2.0, 9.98, 15.93], [-0.01, 9.98, 17.94], [-6.0, 3.99, 17.95], [-2.05, 9.97, 19.98], [-4.0, 3.98, 20.02], [-0.04, 9.98, 21.98], [-6.21, 4.04, 22.52], [-5.99, 5.99, 7.27], [-4.0, 7.99, 7.45], [-5.99, 7.99, 9.4], [-3.99, 5.99, 9.4], [-3.99, 7.99, 11.42], [-5.99, 5.99, 11.59], [2.0, 3.99, 13.68], [-3.99, 5.99, 13.68], [-7.99, 3.99, 15.82], [-5.99, 5.99, 15.93], [-3.98, 5.99, 17.95], [1.99, 4.0, 17.94], [-5.96, 5.97, 19.95], [-3.99, 7.97, 20.06], [-4.07, 5.9, 22.26], [-5.97, 8.02, 22.02], [1.99, 5.99, 7.27], [3.99, 7.99, 7.45], [2.0, 7.99, 9.4], [-3.99, 9.98, 9.4], [-3.99, 11.98, 11.42], [2.0, 5.99, 11.59], [2.0, 7.99, 13.68], [-3.99, 9.98, 13.68], [0.0, 3.99, 15.82], [2.0, 5.99, 15.93], [-3.99, 9.97, 17.95], [1.99, 7.98, 17.94], [2.02, 6.03, 19.97], [-7.97, 4.0, 20.15], [-3.98, 9.86, 22.16], [2.36, 8.03, 22.64], [-2.0, 2.0, 7.27], [-0.0, 3.99, 7.45], [-2.0, 3.99, 9.4], [0.0, 2.0, 9.4], [0.0, 3.99, 11.42], [-1.99, 2.0, 11.59], [-2.0, 3.99, 13.68], [-0.0, 2.0, 13.68], [0.0, 7.99, 15.82], [-2.0, 2.0, 15.93], [0.01, 2.01, 17.94], [-2.0, 4.01, 17.96], [-1.98, 1.97, 19.92], [0.01, 4.01, 20.07], [0.06, 2.08, 22.02], [-2.18, 3.85, 22.1], [-2.91, 7.87, 37.53], [-0.9, 4.36, 37.52], [0.69, 6.07, 36.73], [-4.49, 6.16, 36.74], [-2.9, 4.12, 36.03], [-1.9, 6.12, 36.03], [-6.89, 6.12, 36.22], [-5.89, 8.11, 36.22], [-3.65, 8.24, 35.19], [-0.15, 3.99, 35.19], [-0.08, 6.46, 34.41], [-3.71, 5.78, 34.41], [2.02, 5.41, 33.99], [-5.82, 6.82, 33.99], [-1.79, 4.81, 33.35], [-2.01, 7.42, 33.35], [0.28, 3.77, 32.82], [-4.09, 8.45, 32.82], [-4.21, 6.02, 31.97], [0.41, 6.21, 31.96], [-5.9, 8.11, 31.25], [-6.89, 6.12, 31.25], [-1.9, 6.11, 31.25], [-2.9, 4.12, 31.24], [-0.59, 4.21, 30.53], [-3.21, 8.02, 30.53], [-5.07, 6.45, 29.64], [1.27, 5.78, 29.64], [-3.0, 5.43, 29.14], [-0.8, 6.82, 29.13], [-4.82, 8.79, 28.54], [1.02, 3.44, 28.57], [-2.72, 7.82, 28.06], [-1.09, 4.44, 28.11], [0.83, 5.98, 27.27], [-4.6, 6.27, 27.26], [-2.88, 4.16, 26.44], [-1.92, 6.12, 26.55], [-6.89, 6.12, 26.5], [-5.87, 8.11, 26.28], [-3.51, 8.22, 25.6], [-0.27, 4.03, 25.84], [0.04, 6.31, 24.99], [-3.87, 5.85, 24.99], [2.14, 5.57, 24.14], [-5.98, 6.68, 24.23], [-0.09, 4.09, 23.61], [-1.9, 5.85, 23.73], [-4.91, 3.88, 37.53], [1.1, 8.36, 37.52], [-1.31, 2.08, 36.73], [-2.49, 10.16, 36.74], [-0.9, 8.11, 36.03], [-3.9, 2.13, 36.03], [-4.89, 10.11, 36.22], [-7.89, 4.12, 36.22], [-5.65, 4.25, 35.19], [1.85, 7.98, 35.19], [-2.08, 2.46, 34.41], [-1.72, 9.77, 34.41], [0.02, 1.41, 33.99], [-3.82, 10.82, 33.99], [0.21, 8.81, 33.35], [-4.01, 3.43, 33.35], [2.28, 7.77, 32.82], [-6.08, 4.46, 32.82], [-2.22, 10.01, 31.97], [-1.59, 2.21, 31.96], [-7.89, 4.12, 31.25], [-4.9, 10.11, 31.25], [-3.9, 2.12, 31.25], [-0.9, 8.11, 31.24], [1.41, 8.2, 30.53], [-5.21, 4.02, 30.53], [-3.07, 10.44, 29.64], [-0.73, 1.79, 29.64], [-0.99, 9.41, 29.13], [-2.81, 2.81, 29.13], [-6.78, 4.82, 28.62], [2.98, 7.4, 28.6], [-4.71, 3.79, 28.04], [0.91, 8.44, 28.03], [-1.25, 2.04, 27.19], [-2.56, 10.18, 27.17], [-0.91, 8.09, 26.42], [-3.88, 2.12, 26.44], [-4.88, 10.09, 26.45], [-7.9, 4.12, 26.57], [-5.62, 4.21, 25.72], [1.83, 8.02, 25.67], [-2.06, 2.49, 24.72], [-1.7, 9.82, 24.77], [-0.0, 1.35, 24.48], [-3.78, 10.9, 24.48], [0.19, 8.55, 24.06], [-4.08, 3.63, 24.0]], "relaxed_positions_A": [[-2.0, 5.99, 7.27], [-0.0, 7.99, 7.45], [-2.0, 7.99, 9.4], [0.0, 5.99, 9.4], [0.0, 7.99, 11.42], [-1.99, 5.99, 11.59], [-2.0, 7.99, 13.68], [0.0, 5.99, 13.68], [-3.99, 3.99, 15.82], [-2.0, 5.99, 15.93], [-0.01, 5.99, 17.98], [-2.0, 7.96, 17.97], [-2.0, 5.99, 20.1], [-0.01, 8.0, 20.1], [0.13, 6.32, 22.31], [-1.95, 8.04, 22.38], [-2.0, 9.99, 7.27], [-4.0, 3.99, 7.45], [-5.99, 3.99, 9.4], [0.0, 9.98, 9.4], [-3.99, 3.99, 11.42], [-1.99, 9.98, 11.59], [-5.99, 3.99, 13.68], [0.0, 9.98, 13.68], [-3.99, 7.99, 15.82], [-2.0, 9.98, 15.93], [-0.01, 9.99, 17.95], [-6.0, 3.99, 17.95], [-2.04, 9.96, 19.98], [-4.03, 3.98, 20.09], [-0.12, 10.03, 22.06], [-6.15, 4.02, 22.39], [-5.99, 5.99, 7.27], [-4.0, 7.99, 7.45], [-5.99, 7.99, 9.4], [-3.99, 5.99, 9.4], [-3.99, 7.99, 11.42], [-5.99, 5.99, 11.59], [2.0, 3.99, 13.68], [-3.99, 5.99, 13.68], [-7.99, 3.99, 15.82], [-5.99, 5.99, 15.93], [-3.98, 5.99, 17.96], [1.99, 4.01, 17.95], [-5.97, 6.0, 19.97], [-3.99, 7.98, 20.08], [-4.07, 5.88, 22.3], [-5.95, 8.05, 22.05], [1.99, 5.99, 7.27], [3.99, 7.99, 7.45], [2.0, 7.99, 9.4], [-3.99, 9.98, 9.4], [-3.99, 11.98, 11.42], [2.0, 5.99, 11.59], [2.0, 7.99, 13.68], [-3.99, 9.98, 13.68], [0.0, 3.99, 15.82], [2.0, 5.99, 15.93], [-4.0, 9.98, 17.95], [1.99, 7.99, 17.96], [2.01, 6.03, 20.02], [-7.97, 4.01, 20.14], [-3.95, 9.92, 22.22], [2.24, 8.12, 22.63], [-2.0, 2.0, 7.27], [-0.0, 3.99, 7.45], [-2.0, 3.99, 9.4], [0.0, 2.0, 9.4], [0.0, 3.99, 11.42], [-1.99, 2.0, 11.59], [-2.0, 3.99, 13.68], [0.0, 2.0, 13.68], [0.0, 7.99, 15.82], [-2.0, 2.0, 15.93], [0.0, 2.02, 17.95], [-2.0, 4.02, 17.97], [-2.0, 1.99, 19.97], [0.0, 4.03, 20.11], [0.07, 2.07, 22.05], [-2.16, 3.79, 22.15], [-2.94, 8.02, 37.66], [-0.92, 4.52, 37.66], [0.66, 6.22, 36.87], [-4.51, 6.32, 36.88], [-2.93, 4.27, 36.17], [-1.93, 6.27, 36.17], [-6.92, 6.27, 36.36], [-5.92, 8.27, 36.36], [-3.68, 8.39, 35.33], [-0.17, 4.14, 35.33], [-0.11, 6.61, 34.55], [-3.74, 5.93, 34.55], [1.99, 5.56, 34.13], [-5.85, 6.98, 34.13], [-1.82, 4.97, 33.49], [-2.04, 7.57, 33.49], [0.26, 3.93, 32.96], [-4.12, 8.61, 32.96], [-4.24, 6.17, 32.1], [0.38, 6.36, 32.1], [-5.92, 8.27, 31.38], [-6.92, 6.27, 31.39], [-1.93, 6.27, 31.39], [-2.93, 4.27, 31.38], [-0.62, 4.36, 30.67], [-3.24, 8.17, 30.67], [-5.1, 6.6, 29.78], [1.24, 5.93, 29.78], [-3.03, 5.58, 29.27], [-0.84, 6.98, 29.27], [-4.86, 8.96, 28.63], [0.99, 3.59, 28.69], [-2.75, 7.96, 28.19], [-1.12, 4.61, 28.22], [0.83, 6.12, 27.39], [-4.65, 6.42, 27.39], [-2.95, 4.29, 26.62], [-1.95, 6.29, 26.66], [-6.92, 6.28, 26.59], [-5.9, 8.26, 26.32], [-3.53, 8.37, 25.74], [-0.31, 4.2, 25.95], [0.0, 6.45, 25.08], [-3.89, 5.98, 25.11], [2.1, 5.73, 24.11], [-5.99, 6.73, 24.27], [-0.04, 4.07, 23.69], [-1.93, 5.58, 23.9], [-4.93, 4.03, 37.66], [1.07, 8.51, 37.66], [-1.34, 2.23, 36.87], [-2.52, 10.31, 36.88], [-0.93, 8.26, 36.17], [-3.92, 2.28, 36.17], [-4.92, 10.26, 36.36], [-7.92, 4.27, 36.36], [-5.68, 4.4, 35.33], [1.82, 8.14, 35.33], [-2.11, 2.61, 34.55], [-1.74, 9.92, 34.55], [-0.01, 1.56, 34.13], [-3.85, 10.97, 34.13], [0.18, 8.96, 33.49], [-4.03, 3.58, 33.49], [2.25, 7.92, 32.96], [-6.11, 4.61, 32.96], [-2.24, 10.17, 32.1], [-1.62, 2.37, 32.1], [-7.92, 4.27, 31.38], [-4.93, 10.26, 31.39], [-3.93, 2.27, 31.39], [-0.93, 8.26, 31.38], [1.38, 8.36, 30.67], [-5.24, 4.18, 30.67], [-3.1, 10.59, 29.78], [-0.76, 1.94, 29.78], [-1.02, 9.55, 29.27], [-2.84, 2.97, 29.28], [-6.82, 4.99, 28.71], [2.96, 7.53, 28.7], [-4.76, 3.92, 28.2], [0.91, 8.6, 28.17], [-1.27, 2.21, 27.29], [-2.64, 10.33, 27.31], [-0.92, 8.26, 26.6], [-3.92, 2.27, 26.57], [-4.92, 10.25, 26.49], [-7.94, 4.27, 26.66], [-5.65, 4.35, 25.9], [1.8, 8.17, 25.74], [-2.12, 2.75, 24.79], [-1.76, 9.95, 24.88], [-0.07, 1.53, 24.58], [-3.79, 11.1, 24.52], [0.14, 8.68, 24.18], [-4.21, 3.75, 24.11]], "largest_force_eV_per_A": 0.072}, "notes_on_the_results": {"warnings": ["The joined cell has rearranged, moving an atom of V in V₅Si₃ by 2.0 Å, and another search could end elsewhere."]}, "run_times": ["structure search with the learned potential PET-MAD and D3 (176 atoms): 487 s on 16 vCPUs (AMD EPYC).", "r²SCAN+rVV10 relaxation of a slab in our DFT code, 7 runs (80 to 176 atoms): 40 to 830 s each on 16 vCPUs (AMD EPYC, Intel Xeon).", "r²SCAN+rVV10 single point of a slab in our DFT code, 7 runs (80 to 176 atoms): 40 to 575 s each on 16 vCPUs (AMD EPYC, Intel Xeon)."]}